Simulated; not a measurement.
{"formula": "CaMgTi2O6", "space_group": "C2/c", "property": "orbital make-up of the electronic states", "method": {"name": "r²SCAN, with Löwdin's projections of the states", "program": "our DFT code", "known_error": "In our tests on 61 crystals, our DFT code and VASP agreed within 0.05 eV on a centre and 1 point on a share nine times in ten, but another choice of orbitals often changes a share by 10 to 60% of itself, and typically moves a centre by 0.1 eV, or by 0.3 for an early metal's d and 0.7 for a metal's p."}, "notes": ["Our DFT code projects the states on free atoms' orbitals, made orthogonal by Löwdin's method, and our own script averages over energy, so counts and shares are approximate.", "A shell's centre is the mean energy of the middle 80% of its filled states, over all its element's atoms, and its marks are the means around their 10% and 90% points. Its count includes its share of the bonds, so a formally empty shell has one too.", "What a shell has below the lowest energy that is counted, as in the 2s bands of N, O and F, is left out, so its count can be short.", "Energies are from the valence-band top, and states are counted down to −12 eV. A shell may have gaps between its marks, so its centre is a mean and needn't be a level. Weight in a distant band can pull a mark far out, and the centre too.", "The shares of the highest filled and the lowest empty state are means over any states that are degenerate with them. Those within 0.3 eV can differ, since a flatter band nearby can outweigh that state.", "The rest of the states lies in shells that aren't named, such as most elements' outer s, or in no orbital, as between the atoms. Most metals' empty p shells aren't projected on, so their neighbours' counts and shares take in part of that weight.", "The empty d shell of Ca is projected on for the shares, and not for the counts.", "The d shell of Ca is wide enough to take in part of the neighbours' states, so its weight in the filled states can be too high.", "The remaining notes are on the crystal's structure and ground state.", "In a wide-gap oxide of Ti, V, Nb, Ta, Mo or W, the gap in r²SCAN is typically 0 to 15% below the measured edge of absorption, by our tests."], "caution": "The crystal's structure or ground state is in some doubt; see the notes after the results.", "structure": {"cell": {"a": 10.336, "b": 8.922, "c": 5.662, "beta": 106.51}, "sites": [["Ca", "4e", 0, 0.1945, 0.25], ["Mg", "4e", 0, 0.5807, 0.25], ["Ti", "8f", 0.2135, 0.0995, 0.7732], ["O", "8f", 0.1047, 0.4009, 0.1301], ["O", "8f", 0.1356, 0.0235, 0.0054], ["O", "8f", 0.1399, 0.2727, 0.668]], "relaxed_in": "r²SCAN", "starting_structure": "a calculated one from the Open Quantum Materials Database"}, "values": {"filled_shells": {"Ti 3d": {"electrons_per_atom": 2.1, "centre_eV": -2.44, "lower_mark_eV": -3.4, "upper_mark_eV": -1.0}, "O 2p": {"electrons_per_atom": 5.0, "centre_eV": -1.74, "lower_mark_eV": -3.3, "upper_mark_eV": -0.3}}, "shares_within_0.3_eV_of_the_valence_band_top_percent": {"O 2p": 94, "Ti 3d": 2, "Ca 3d": 1, "the rest": 2}, "shares_within_0.3_eV_of_the_conduction_band_bottom_percent": {"Ti 3d": 82, "O 2p": 12, "Ca 3d": 2, "the rest": 4}, "shares_of_the_highest_filled_state_percent": {"O 2p": 96, "Ti 3d": 2, "the rest": 2}, "shares_of_the_lowest_empty_state_percent": {"Ti 3d": 83, "O 2p": 12, "Ca 3d": 2, "the rest": 4}}, "ground_state": {"method": "r²SCAN", "program": "our DFT code", "energy_above_hull_meV_per_atom": 71, "magnetic_order": "none"}, "notes_on_the_results": {"notes": ["The remaining notes are on the crystal's structure and ground state.", "Started from a learned potential's guess instead, DFT relaxes the crystal into another form, with space group C2/c and 12.27 Å³ per atom, which is 8 meV per atom lower, and which the energy above the hull doesn't count."]}, "run_times": {"this_property": ["Our DFT code, r²SCAN single point with density of states, 2 runs (20 atoms, 80 k-points, 810-point k-mesh for the density of states): 41 to 44 s each on 16 vCPUs (Intel Xeon).", "Of these, the runs added for the analysis of the shells (methods run: r²SCAN) used 12 vCPU-minutes.", "Of these, the runs added for the analysis of the band edges (methods run: r²SCAN) used 11 vCPU-minutes.", "A calculation may also rest on runs that weren't added for it."]}}